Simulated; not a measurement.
{"formula": "Mg3Ni3MnO8", "space_group": "R-3m", "property": "band gap and magnetic moments under pressure", "method": {"name": "r²SCAN+U (U = 2.4 eV on Ni and 1.7 eV on Mn), from cells of slightly less and more volume with the shape and atoms relaxed, at 0 K", "program": "dft", "known_error": "In our tests of r²SCAN on nine mostly stiff crystals without moments, the gap's dE/d ln V was on average 1.0 eV from the measured one and its dE/dP 7 meV per GPa, though a soft crystal's error per GPa can be many times that, and those tests say nothing of a magnet's slopes."}, "notes": ["The remaining notes are on the crystal's structure and ground state.", "In our tests on oxides, the gap in r²SCAN with a U missed measured ones by 0.5 eV on average, and was about as often too wide as too narrow.", "r²SCAN+U can choose the wrong magnetic order, or give one to a crystal that really has none."], "caution": "Some of these results are doubtful; see the notes after them.", "values": {"gap_slope_with_pressure_meV_per_GPa": -3.4, "gap_slope_with_log_volume_eV": 0.57, "least_direct_gap_slope_with_log_volume_eV": 0.33, "log_moment_slope_with_log_volume": 0.14, "hydrostatic_bulk_modulus_GPa": 168}, "structure": {"cell": {"a": 5.91, "c": 14.446}, "sites": [["Mg", "9d", 0.5, 0, 0.5], ["Ni", "9e", 0.5, 0, 0], ["Mn", "3a", 0, 0, 0], ["O", "6c", 0, 0, 0.249], ["O", "18h", 0.1519, 0.8481, 0.0766]], "relaxed_in": "r²SCAN+U (U = 2.4 eV on Ni and 1.7 eV on Mn)", "starting_structure": "a calculated one from the Alexandria database"}, "ground_state": {"method": "r²SCAN+U", "program": "dft", "energy_above_hull_meV_per_atom": 8, "band_gap_eV": 2.68, "magnetic_order": "antiferromagnetic"}, "notes_on_the_results": {"notes": ["With 2% less and more volume (steps of 0.02 in ln V), and the shape and atoms relaxed, in the same magnetic order, the pressure changes by +3.49 and −3.21 GPa, which is a bulk modulus of 168 GPa. Each 1% of volume changes a by 0.33% and c by 0.35%.", "The r²SCAN+U gap changes by −13 meV when squeezed and by +10 meV when stretched, so dE/d ln V is 0.57 eV and dE/dP is −3.4 meV per GPa.", "The least direct gap changes by −8 meV when squeezed and by +5 meV when stretched, so its dE/d ln V is 0.33 eV and its dE/dP is −2.0 meV per GPa.", "The integral of the spin density's size, which is 0.62 μB per atom, changes by −0.28% when squeezed and by +0.28% when stretched, so d ln m/d ln V is 0.14.", "A slope of under 1 eV in the volume is within the method's error, so even its sign is unsure."]}, "run_times": {"this_property": ["r²SCAN+U relaxation in a fixed cell, 5 runs (30 atoms, 196 k-points, spin-polarised): from 15 s (1 step) to 40 s (3 steps) on 16 vCPUs (AMD EPYC), summing to 2.1 min.", "r²SCAN+U single point with band energies, 3 runs (30 atoms, 196 k-points, bands at 21 k-points, spin-polarised): 18 to 24 s each on 16 vCPUs (AMD EPYC), summing to 62 s.", "Together these used 50 vCPU-minutes."]}}